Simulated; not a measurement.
{"formula": "Li4NBr", "space_group": "R-3m", "property": "spin–orbit splittings at the band edges", "method": {"name": "r²SCAN with spin–orbit coupling", "program": "dft", "known_error": "In our tests on 11 semiconductors with no atom heavier than tellurium, r²SCAN's split-off energies were typically 5% under the measured ones (in Carrier and Wei, arXiv:cond-mat/0403409), while its gaps are usually too narrow, and its spin splittings have had only one test against measurement (Sakano et al., arXiv:1205.3005)."}, "notes": ["The bands, and so the gap, were made self-consistent with spin–orbit coupling, with no atom moved.", "The crystal has an inversion, which with time reversal keeps every level twofold, so no band's spins are split.", "Coordinates of k are in the reciprocal axes of the conventional cell.", "The remaining notes are on the crystal's structure and ground state.", "The gap in r²SCAN is typically 20 to 30% too narrow, by our tests."], "values": {"r²SCAN_gap_without_the_coupling_eV": 2.25, "r²SCAN_gap_with_the_coupling_eV": 2.25, "valence_top_at": "Γ", "conduction_bottom_at": "zone-boundary point k = (0, 0.5, 1)", "valence_spin_splitting_meV": 0, "valence_spin_splitting_coefficient_α_eV_Å": 0, "conduction_spin_splitting_meV": 0, "conduction_spin_splitting_coefficient_α_eV_Å": 0}, "structure": {"cell": {"a": 3.711, "c": 20.538}, "sites": [["Li", "6c", 0, 0, 0.0925], ["Li", "6c", 0, 0, 0.3423], ["N", "3a", 0, 0, 0], ["Br", "3b", 0, 0, 0.5]], "relaxed_in": "r²SCAN", "starting_structure": "a calculated one, made by putting other elements into a structure from the Materials Project or the Crystallography Open Database and relaxing it with the learned potential PET-OMat"}, "ground_state": {"method": "r²SCAN", "program": "dft", "energy_above_hull_meV_per_atom": 9, "magnetic_order": "none"}, "notes_on_the_results": {"notes": ["Without the coupling, neither edge is a threefold level that lies clear of the other bands, so no split-off energy is given."]}, "run_times": {"this_property": ["r²SCAN+SOC single point with band energies (6 atoms, 108 k-points, with a search for the band edges over many further k-points): 5 s on 16 vCPUs (Intel Xeon)."]}}